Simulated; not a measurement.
{"formula": "HfZrGe", "space_group": "P-62m", "property": "plasma frequency and Fermi velocity", "method": {"name": "r²SCAN", "program": "The DFT code and BoltzTraP2 26.3.1", "known_error": "In our tests on 28 metals, its plasma frequencies missed the measured ones by 13% in the median and were mostly too high, most of all in the magnets Fe and FeSn, at 1.7 and 2.6 times the measured."}, "notes": ["BoltzTraP2 interpolated the bands from 108 irreducible k-points. The sums over the Fermi surface are at 300 K, without spin–orbit coupling. The plasma frequency is Drude's, unscreened. All electrons are taken to have one mean free path λ, which isn't calculated. Correlations that make electrons heavier are left out."], "values": {"plasma_frequency_eV": 2.86, "rms_fermi_velocity_1e5_m_per_s": 3.83, "resistivity_times_mean_free_path_1e-16_ohm_m2": 24.0, "lowest_plasma_frequency_eV": 1.78, "highest_plasma_frequency_eV": 4.26, "resistivity_times_mean_free_path_along_best_axis_1e-16_ohm_m2": 10.8, "resistivity_times_mean_free_path_along_worst_axis_1e-16_ohm_m2": 62.0}, "structure": {"cell": {"a": 7.373, "c": 3.792}, "sites": [["Hf", "3f", 0.2551, 0, 0], ["Zr", "3g", 0.5948, 0, 0.5], ["Ge", "1b", 0, 0, 0.5], ["Ge", "2c", "1/3", "2/3", 0]], "relaxed_in": "r²SCAN", "starting_structure": "a calculated one from the Alexandria database"}, "ground_state": {"method": "r²SCAN", "program": "dft", "energy_above_hull_meV_per_atom": 0, "magnetic_order": "none"}, "notes_on_the_results": {"notes": ["The plasma frequency is 1.78 eV in the ab plane and 4.26 along c, with a root mean square of 2.86. On their own k-mesh, these sums have 0.42 states per eV and atom at the Fermi level.", "The resistivity times λ is 62.0 × 10⁻¹⁶ Ω m² in the ab plane and 10.8 along c, with a harmonic mean of 24.0."]}, "run_times": {"this_property": ["r²SCAN single point with band energies, 2 runs (9 atoms, 297 k-points): 25 s (bands at 56 k-points) and 35 s (bands at 108 k-points) on 4 vCPUs (AMD EPYC).", "r²SCAN single point with band energies (9 atoms, 297 k-points, bands at 320 k-points): 18 s on 16 vCPUs (AMD EPYC).", "BoltzTraP2, band interpolation and Boltzmann transport, 2 runs (9 atoms, 7 bands): 3 s (56 irreducible k-points) and 3 s (108 irreducible k-points) on 4 vCPUs (Intel Xeon).", "Together these used 9.2 vCPU-minutes."]}}